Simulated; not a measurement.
{"material": "amorphous In₇₈Sn₁₂W₁₀ oxide", "family": "amorphous oxide semiconductors", "design": {"base": "In", "second": "Sn", "second_percent": 12, "third": "W", "third_percent": 10, "fourth": null, "fourth_percent": 0}, "nominal_atomic_percent": {"In": 28.78, "O": 63.1, "Sn": 4.43, "W": 3.69}, "method": "One cell of this glass, which learned potentials quenched from the melt and DFT then relaxed. One cell's values scatter about the glass's. Springs kept the hot anions from pairing. So fast a quench leaves more disorder than a real glass has, and the composition may really crystallise or unmix. VASP then calculated the cells in r²SCAN+rVV10 at one k-point, without spin. A cell counts as relaxed if no force is over 0.15 eV/Å. A learned potential proposes how the ions follow a strain or a field, and directions in which it slides are pinned. That can leave one cell's modulus a fifth too high. The moduli are Voigt's averages, an upper bound. Neighbours are counted within 1.32 times the cation's usual distance to its three nearest anions, and their means are over the cations. The mean bond length averages each kind of bond's median. The formation energy is from the elements' crystals and molecules, whose runs had their own cutoff and k-meshes, with no correction. The electrons' responses are plain r²SCAN's. The spectrum is of independent electrons on a finer mesh, with the empty bands raised by HSE06's shift. Tauc's line is fitted where α is 30,000 to 200,000 per cm, and no gap is given where it ends well below the cells' lowest transitions. The index is at 633 nm, from ε∞ in a finite field, with that spectrum's dispersion.", "check_against_measurements": {"summary": "Against measurements on dense films and bulk glasses of oxides and oxynitrides, this method's mean error, and its root-mean-square error in a change, were: density 1% low and 5% (45 cases); Young's modulus 18% low and 21% (29 cases); index 1% high and 3% (34 cases); dielectric constant κ 3% low and 37% (76 cases); Tauc gap 13% low and 23% (31 cases, and 1 with no value). Over amorphous materials of all sorts, they were 1% high and 2% for 50 bond lengths, and 1% high and 13% for 53 coordination numbers. No formation energy or thermal conductivity was compared.", "properties": {"density": {"bar": "met", "least_change_taken_as_resolved": "12%"}, "Young's modulus": {"bar": "missed, with an error in a change of 21% (23% among films), against a bar of 11% and 64% for predicting no change", "least_change_taken_as_resolved": "26%"}, "refractive index": {"bar": "missed, with an error in a change of 4.1% among films, against a bar of 3.5% and 19% for predicting no change", "least_change_taken_as_resolved": "7%"}, "dielectric constant κ": {"bar": "missed, with an error in a change of 37% (45% among films), against a bar of 15% and 90% for predicting no change", "least_change_taken_as_resolved": "57%"}, "mean bond length": {"bar": "missed, with an error in a change of 2.7% among films, against a bar of 2% and 22% for predicting no change", "least_change_taken_as_resolved": "4%"}, "mean coordination number": {"bar": "missed, with an error in a change of 13% (15% among films), against a bar of 10% and 69% for predicting no change", "least_change_taken_as_resolved": "17%"}}}, "atoms_in_the_cell": {"In": 28, "O": 61, "Sn": 5, "W": 3}, "density_g_per_cm3": 6.567, "youngs_modulus_gpa": 91.232, "mean_coordination": 5.556, "mean_bond_length_angstrom": 2.103, "formation_energy_ev_per_atom": -1.832, "bulk_modulus_gpa": 93.314, "shear_modulus_gpa": 34.117, "failures": [], "structure_from_the_learned_potential": {"cubic_cell_side_angstrom": 11.089, "positions_angstrom": {"In": [[7.293, 4.713, 5.659], [9.353, 6.767, 3.112], [9.166, 1.12, 6.221], [6.924, 5.869, 0.697], [8.99, 7.915, 6.443], [10.308, 1.17, 1.532], [3.86, 6.044, 9.153], [9.373, 9.947, 3.904], [4.627, 6.25, 3.578], [1.235, 1.313, 4.927], [5.152, 0.42, 10.498], [7.557, 10.265, 1.282], [3.845, 0.055, 7.372], [4.24, 3.93, 0.714], [0.913, 6.424, 5.229], [9.881, 3.496, 4.044], [9.593, 9.857, 9.086], [6.097, 1.474, 5.381], [7.148, 2.38, 2.126], [3.715, 4.049, 5.934], [1.709, 9.231, 3.224], [3.936, 0.85, 2.624], [1.931, 6.354, 1.334], [9.993, 4.382, 0.443], [3.694, 7.832, 6.36], [1.043, 9.76, 6.72], [4.734, 8.812, 1.454], [6.268, 8.759, 8.996]], "O": [[6.93, 2.134, 9.071], [0.236, 6.069, 7.216], [5.38, 4.756, 4.838], [2.584, 2.94, 4.625], [8.598, 5.149, 4.164], [3.099, 2.553, 1.767], [8.192, 6.132, 7.085], [3.104, 0.289, 9.493], [3.155, 5.136, 2.618], [4.437, 2.429, 10.292], [9.819, 2.292, 10.681], [1.918, 0.563, 6.712], [10.382, 8.028, 10.115], [8.65, 0.452, 2.638], [0.387, 2.141, 3.046], [0.288, 7.413, 2.074], [5.612, 4.918, 9.878], [7.836, 2.655, 5.365], [6.081, 9.426, 11.029], [10.299, 7.599, 4.784], [0.435, 4.891, 3.917], [4.948, 10.74, 5.566], [1.462, 9.231, 0.286], [4.725, 2.128, 6.901], [8.916, 5.951, 1.267], [6.131, 4.131, 1.55], [2.898, 9.238, 7.57], [8.046, 9.085, 7.944], [7.641, 11.02, 5.267], [9.267, 3.375, 7.878], [1.781, 8.428, 5.165], [7.926, 8.457, 4.686], [5.505, 10.681, 8.606], [3.372, 5.727, 0.01], [5.601, 1.787, 3.404], [11.051, 10.15, 2.478], [9.18, 0.768, 8.341], [3.731, 10.702, 0.889], [6.744, 0.999, 0.629], [5.736, 7.018, 1.958], [3.567, 4.325, 8.007], [0.851, 4.488, 1.208], [1.036, 1.0, 0.401], [5.029, 7.325, 8.029], [10.701, 8.491, 7.683], [10.64, 2.391, 5.607], [7.257, 7.07, 10.015], [6.411, 4.305, 7.494], [9.138, 3.069, 2.062], [5.085, 7.901, 4.849], [0.549, 10.605, 9.176], [2.96, 6.017, 5.565], [8.279, 4.279, 10.095], [5.92, 9.995, 2.772], [2.47, 11.075, 3.755], [8.822, 8.648, 2.112], [3.093, 7.92, 2.383], [1.944, 7.109, 9.153], [9.446, 10.375, 0.062], [10.876, 5.438, 9.813], [10.525, 10.636, 5.529]], "Sn": [[1.77, 3.647, 2.861], [5.174, 3.198, 8.633], [7.334, 5.523, 8.788], [10.516, 8.828, 0.923], [6.252, 9.529, 4.689]], "W": [[1.729, 10.816, 10.495], [0.235, 6.842, 8.845], [8.714, 2.416, 9.194]]}}, "structure_relaxed_by_dft": {"cubic_cell_side_angstrom": 11.05, "positions_angstrom": {"In": [[7.274, 4.698, 5.637], [9.283, 6.771, 3.103], [9.144, 1.132, 6.211], [6.895, 5.878, 0.696], [8.96, 7.916, 6.404], [10.25, 1.153, 1.507], [3.843, 6.049, 9.126], [9.33, 9.935, 3.903], [4.6, 6.217, 3.573], [1.217, 1.271, 4.904], [5.132, 0.437, 10.439], [7.501, 10.228, 1.271], [3.848, 0.064, 7.345], [4.222, 3.938, 0.74], [0.896, 6.392, 5.206], [9.849, 3.481, 4.028], [9.584, 9.846, 9.059], [6.084, 1.477, 5.364], [7.12, 2.388, 2.142], [3.691, 4.02, 5.91], [1.667, 9.167, 3.249], [3.948, 0.797, 2.62], [1.91, 6.329, 1.346], [9.969, 4.364, 0.455], [3.677, 7.792, 6.343], [1.061, 9.732, 6.771], [4.666, 8.751, 1.422], [6.258, 8.75, 8.946]], "O": [[6.905, 2.114, 9.038], [0.2, 6.016, 7.179], [5.364, 4.716, 4.814], [2.585, 2.886, 4.602], [8.594, 5.155, 4.168], [3.111, 2.497, 1.754], [8.162, 6.137, 7.047], [3.117, 0.297, 9.447], [3.163, 5.08, 2.589], [4.424, 2.447, 10.272], [9.798, 2.291, 10.627], [1.929, 0.567, 6.692], [10.319, 7.984, 10.081], [8.586, 0.459, 2.638], [0.374, 2.102, 3.027], [0.261, 7.371, 2.093], [5.597, 4.926, 9.853], [7.828, 2.654, 5.277], [6.022, 9.396, 10.981], [10.271, 7.612, 4.753], [0.456, 4.854, 3.893], [4.914, 10.715, 5.523], [1.451, 9.15, 0.333], [4.715, 2.128, 6.881], [8.887, 5.942, 1.254], [6.124, 4.137, 1.549], [2.938, 9.199, 7.59], [8.032, 9.079, 7.904], [7.617, 10.965, 5.273], [9.197, 3.366, 7.768], [1.778, 8.395, 5.201], [7.884, 8.414, 4.633], [5.534, 10.669, 8.546], [3.385, 5.775, 0.032], [5.574, 1.796, 3.401], [10.986, 10.105, 2.486], [9.186, 0.781, 8.321], [3.645, 10.629, 0.837], [6.681, 1.005, 0.651], [5.724, 7.013, 1.973], [3.547, 4.33, 7.983], [0.875, 4.449, 1.191], [1.038, 0.97, 0.409], [5.059, 7.279, 7.985], [10.662, 8.449, 7.658], [10.621, 2.391, 5.598], [7.247, 7.085, 9.984], [6.387, 4.299, 7.462], [9.107, 3.064, 2.045], [5.076, 7.86, 4.845], [0.613, 10.495, 9.166], [2.953, 5.982, 5.522], [8.273, 4.275, 10.011], [5.813, 9.983, 2.745], [2.455, 11.005, 3.731], [8.751, 8.62, 2.077], [3.073, 7.86, 2.43], [1.934, 7.099, 9.077], [9.409, 10.367, 0.075], [10.862, 5.405, 9.805], [10.508, 10.604, 5.526]], "Sn": [[1.78, 3.59, 2.841], [5.152, 3.205, 8.609], [7.29, 5.547, 8.744], [10.464, 8.79, 0.922], [6.209, 9.495, 4.652]], "W": [[1.792, 10.747, 10.512], [0.217, 6.807, 8.804], [8.683, 2.45, 9.144]]}}, "run_times": ["melt and quench on the learned potential PET-MAD-S 1.6 (with VASP's single points, to correct its pressure), 6 runs (97 to 103 atoms): 3,626 to 5,132 s each on 16 vCPUs (AMD EPYC).", "r²SCAN+rVV10 relaxation in VASP, 6 runs (97 to 103 atoms): 738 to 5,486 s each on 16 vCPUs (AMD EPYC, Intel Xeon).", "r²SCAN response to a field in VASP, 4 runs (97 to 103 atoms): 1,220 to 3,762 s each on 16 vCPUs (AMD EPYC, Intel Xeon).", "r²SCAN+rVV10 force constants in VASP, 4 runs (97 to 103 atoms): 939 to 1,511 s each on 16 vCPUs (AMD EPYC, Intel Xeon).", "r²SCAN+rVV10 elastic constants in VASP, 6 runs (97 to 103 atoms): 1,638 to 3,131 s each on 16 vCPUs (AMD EPYC, Intel Xeon).", "HSE06 levels in VASP, 4 runs (97 to 103 atoms): 204 to 481 s each on 16 vCPUs (AMD EPYC, Intel Xeon).", "r²SCAN optical spectrum in VASP, 4 runs (97 to 103 atoms): 1,163 to 3,096 s each on 16 vCPUs (AMD EPYC, Intel Xeon)."]}